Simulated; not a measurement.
{"formula": "Sc2In3Al", "space_group": "Cmmm", "property": "orbital make-up of the electronic states", "method": {"name": "r²SCAN, with Löwdin's projections of the states", "program": "our DFT code", "known_error": "In our tests on 61 crystals, our DFT code and VASP agreed within 0.05 eV on a centre and 1 point on a share nine times in ten, but another choice of orbitals often changes a share by 10 to 60% of itself, and typically moves a centre by 0.1 eV, or by 0.3 for an early metal's d and 0.7 for a metal's p."}, "notes": ["Our DFT code projects the states on free atoms' orbitals, made orthogonal by Löwdin's method, and our own script averages over energy, so counts and shares are approximate.", "A shell's centre is the mean energy of the middle 80% of its filled states, over all its element's atoms, and its marks are the means around their 10% and 90% points. Its count includes its share of the bonds, so a formally empty shell has one too.", "Energies are from the Fermi level, and states are counted down to −17 eV. A shell may have gaps between its marks, so its centre is a mean and needn't be a level. Weight in a distant band can pull a mark far out, and the centre too.", "Densities of states are of both spins, and are converged to about 5%, except beside narrow peaks and in dips. Those at the Fermi level are averaged over about 0.1 eV, so beside a steep edge they take in its tail.", "The rest of the states lies in shells that aren't named, such as most elements' outer s, or in no orbital, as between the atoms. Most metals' empty p shells aren't projected on, so their neighbours' counts and shares take in part of that weight.", "The d shell of Sc is wide enough to take in part of the neighbours' states, so its weight in the filled states and at the Fermi level can be too high.", "These states are calculated without spin–orbit coupling, which would split In 5p."], "structure": {"cell": {"a": 4.365, "b": 13.301, "c": 4.416}, "sites": [["Sc", "4i", 0, 0.3467, 0], ["In", "2c", 0.5, 0, 0.5], ["In", "4j", 0, 0.172, 0.5], ["Al", "2a", 0, 0, 0]], "relaxed_in": "r²SCAN", "starting_structure": "a calculated one, made by putting other elements into a structure from the Materials Project or the Crystallography Open Database and relaxing it with the learned potential PET-OMat"}, "values": {"filled_shells": {"Sc 3d": {"electrons_per_atom": 2.0, "centre_eV": -1.56, "lower_mark_eV": -4.9, "upper_mark_eV": -0.3}, "In 5s": {"electrons_per_atom": 1.1, "centre_eV": -5.82, "lower_mark_eV": -8.7, "upper_mark_eV": -2.2}, "In 5p": {"electrons_per_atom": 2.3, "centre_eV": -3.06, "lower_mark_eV": -7.1, "upper_mark_eV": -0.7}, "Al 3p": {"electrons_per_atom": 2.0, "centre_eV": -3.29, "lower_mark_eV": -7.5, "upper_mark_eV": -0.8}}, "states_at_the_fermi_level_per_eV_per_atom": 0.48, "mean_states_per_eV_per_atom_in_ranges_from_the_fermi_level": {"−1.5 to 0 eV": 0.56, "−0.3 to 0 eV": 0.46, "0 to 0.3 eV": 0.51, "0 to 1.5 eV": 0.5}, "shares_at_the_fermi_level_percent": {"Sc 3d": 57, "In 5p": 23, "Al 3p": 9, "In 5s": 4, "the rest": 7}, "states_at_the_fermi_level_per_eV_per_atom_of_its_element": {"Sc 3d": 0.82, "In 5s": 0.04, "In 5p": 0.22, "Al 3p": 0.27}}, "ground_state": {"method": "r²SCAN", "program": "our DFT code", "energy_above_hull_meV_per_atom": 40, "magnetic_order": "none"}, "notes_on_the_results": {"notes": ["Within 1.5 eV of the Fermi level the density of states, per eV and atom and averaged over about 0.1 eV, is highest (0.74) at the upper end of that range. Within 1.5 eV of the Fermi level it is lowest (0.35) at +0.90 eV."]}, "run_times": {"this_property": ["Our DFT code, r²SCAN single point with density of states (6 atoms, 648 k-points, 3,840-point k-mesh for the density of states): 20 s on 16 vCPUs (AMD EPYC)."]}}